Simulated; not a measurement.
{"formula": "RhIr4Al5", "space_group": "P4/mmm", "property": "orbital make-up of the electronic states", "method": {"name": "r²SCAN, with Löwdin's projections of the states", "program": "our DFT code", "known_error": "In our tests on 61 crystals, our DFT code and VASP agreed within 0.05 eV on a centre and 1 point on a share nine times in ten, but another choice of orbitals often changes a share by 10 to 60% of itself, and typically moves a centre by 0.1 eV, or by 0.3 for an early metal's d and 0.7 for a metal's p."}, "notes": ["Our DFT code projects the states on free atoms' orbitals, made orthogonal by Löwdin's method, and our own script averages over energy, so counts and shares are approximate.", "A shell's centre is the mean energy of the middle 80% of its filled states, over all its element's atoms, and its marks are the means around their 10% and 90% points. Its count includes its share of the bonds, so a formally empty shell has one too.", "Energies are from the Fermi level, and states are counted down to −12 eV, or −17 for Al 3p. A shell may have gaps between its marks, so its centre is a mean and needn't be a level. Weight in a distant band can pull a mark far out, and the centre too.", "Densities of states are of both spins, and are converged to about 5%, except beside narrow peaks and in dips. Those at the Fermi level are averaged over about 0.1 eV, so beside a steep edge they take in its tail.", "The rest of the states lies in shells that aren't named, such as most elements' outer s, or in no orbital, as between the atoms. Most metals' empty p shells aren't projected on, so their neighbours' counts and shares take in part of that weight.", "These states are calculated without spin–orbit coupling, which would split Ir 5d."], "values": {"filled_shells": {"Rh 4d": {"electrons_per_atom": 8.5, "centre_eV": -3.7, "lower_mark_eV": -6.2, "upper_mark_eV": -2.0}, "Ir 5d": {"electrons_per_atom": 8.2, "centre_eV": -4.19, "lower_mark_eV": -6.9, "upper_mark_eV": -2.2}, "Al 3p": {"electrons_per_atom": 2.1, "centre_eV": -5.59, "lower_mark_eV": -9.4, "upper_mark_eV": -2.2}}, "states_at_the_fermi_level_per_eV_per_atom": 0.19, "mean_states_per_eV_per_atom_in_ranges_from_the_fermi_level": {"−1.5 to 0 eV": 0.14, "−0.3 to 0 eV": 0.16, "0 to 0.3 eV": 0.27, "0 to 1.5 eV": 0.43}, "shares_at_the_fermi_level_percent": {"Ir 5d": 45, "Rh 4d": 26, "Al 3p": 20, "the rest": 9}, "states_at_the_fermi_level_per_eV_per_atom_of_its_element": {"Rh 4d": 0.48, "Ir 5d": 0.21, "Al 3p": 0.075}}, "structure": {"cell": {"a": 2.988, "c": 14.959}, "sites": [["Rh", "1a", 0, 0, 0], ["Ir", "2g", 0, 0, 0.1993], ["Ir", "2g", 0, 0, 0.3998], ["Al", "1d", 0.5, 0.5, 0.5], ["Al", "2h", 0.5, 0.5, 0.098], ["Al", "2h", 0.5, 0.5, 0.2991]], "relaxed_in": "r²SCAN", "starting_structure": "a calculated one from the Open Quantum Materials Database"}, "ground_state": {"method": "r²SCAN", "program": "our DFT code", "energy_above_hull_meV_per_atom": 0, "magnetic_order": "none"}, "notes_on_the_results": {"notes": ["Within 1.5 eV of the Fermi level the density of states, per eV and atom and averaged over about 0.1 eV, is highest (0.79) at +0.40 eV. It stays above half of that from +0.23 to +0.97 eV. Within 1.5 eV of the Fermi level it is lowest (0.093) at −0.45 eV."]}, "run_times": {"this_property": ["Our DFT code, r²SCAN single point with density of states (10 atoms, 432 k-points, 2,420-point k-mesh for the density of states): 12 s on 16 vCPUs (AMD EPYC)."]}}